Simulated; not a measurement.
{"formula": "Tl2HgSnTe4", "space_group": "I-42m", "property": "electric field gradients and quadrupole couplings", "method": {"name": "r²SCAN+rVV10", "program": "dft", "known_error": "These runs use's own PAW data, which differ from the ground state's."}, "notes": ["The gradients are for atoms at rest. Vzz is the tensor's principal value of largest size. A coupling is the size of eQVzz/h, for the isotope's tabulated quadrupole moment Q (Stone, IAEA, INDC(NDS)-0833, 2021).", "Spin–orbit coupling is left out, which can move the gradients at and beside Tl, Hg, Sn and Te. In our tests it moved some heavy elements' by next to nothing, and Bi's in Bi₂Se₃ by over half.", "We haven't compared a gradient at Tl and Hg with measurement, so the known error doesn't cover it."], "caution": "Some of these results are doubtful; see the notes after them.", "structure": {"cell": {"a": 8.491, "c": 7.223}, "sites": [["Tl", "4c", 0, 0.5, 0], ["Hg", "2a", 0, 0, 0], ["Sn", "2b", 0, 0, 0.5], ["Te", "8i", 0.1819, 0.1819, 0.2606]], "relaxed_in": "r²SCAN+rVV10", "starting_structure": "a measured one from the Crystallography Open Database"}, "values": {"sites": {"Tl": {"Vzz_1e21_V_per_m2": -4.98, "asymmetry": 0.09}, "Hg": {"Vzz_1e21_V_per_m2": -3.5, "asymmetry": 0.0, "Vzz_axis": "along c", "isotope": "201Hg", "quadrupole_coupling_size_MHz": 32.8, "highest_NQR_line_MHz": 16.4}, "Sn": {"Vzz_1e21_V_per_m2": 0.8, "asymmetry": 0.0}, "Te": {"Vzz_1e21_V_per_m2": 37.3, "asymmetry": 0.85}}}, "ground_state": {"method": "r²SCAN+rVV10", "program": "dft", "energy_above_hull_meV_per_atom": 0, "magnetic_order": "none"}, "notes_on_the_results": {"notes": ["Where the asymmetry is near 1, Vzz's sign and axis say little.", "The remaining notes are on the crystal's structure and ground state.", "In r²SCAN+rVV10, a gap as narrow as this crystal's is often half the real one, or less."]}, "run_times": {"this_property": ["r²SCAN+rVV10 single point with electric field gradients (8 atoms, 144 k-points): 26 s on 4 vCPUs (Intel Xeon)."]}}